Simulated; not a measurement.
{"material": "amorphous Hf₀.₉B₀.₁O₁.₉₅ on monolayer MoS₂", "family": "amorphous insulators on monolayer channels", "design": {"channel": "MoS2", "host": "Hf", "guest": "B", "share": 0.1, "nitrogen": 0}, "what": "one cell of amorphous Hf₀.₉B₀.₁O₁.₉₅", "formula": "Hf31B4O68", "method": "Quenched from the melt with the learned potential PET-MAD, which also gave the vibrations, and relaxed with its cell in r²SCAN (our DFT code). The gap with vibrations is from one snapshot, so its difference from the gap at rest is noisy. A gap is at Γ. It passes over one filled level for every 20 anions, and up to as many empty ones that are spread over fewer than ten atoms. The optical permittivity is from r²SCAN in VASP.", "check_against_measurements": {"summary": "This method failed its check, against 20 barriers for holes by photoemission on MoS₂ and WS₂ of one or more layers. A change of insulator was 1.31 eV off (root mean square), where 0.5 was allowed and predicting no change gives 1.28. The values were 1.0 eV off, and the worst, one each of TiO₂ and ZnO, 2.5 eV. Three changes of channel on silica were 0.95 eV off, against 0.57. Six conduction edges by internal photoemission were from 0.4 eV too low to 1.4 eV too high. These figures are from before hydrogen was tethered to the anions in the melt. The channel's gap, which the barrier for electrons subtracts, is unchecked, as are the density, the permittivity and the bonds.", "properties": {}}, "caveats": ["By our own rule, a cell is partly crystallised if its cations' strongest Bragg peak is over half a perfect crystal's. Glassy ones have 0.15 to 0.4 of it, and some lie between.", "The hybrid's gaps of these glasses can miss those of real films by about 2 eV either way. Silica's is 9.9 eV against a measured 8.9 (Afanas'ev and Stesmans, 2000)."], "quench_ps": 13.8, "partly_crystallised": false, "density_g_cm3": 7.711, "optical_permittivity_zz": 3.575, "gap_ev": {"r2scan": 4.539, "hse06": 5.602, "dielectric_dependent_pbe0": 6.644, "dielectric_dependent_pbe0_with_vibrations": 6.328}, "cations": {"B": {"anions_around": 3.0, "median_bond_angstrom": 1.38}, "Hf": {"anions_around": 6.516, "median_bond_angstrom": 2.098}}, "largest_force_left_ev_angstrom": 0.045, "structure_from_learned_potential": {"lattice_angstrom": [[11.244, 0.0, 0.0], [0.0, 11.244, 0.0], [0.0, 0.0, 11.244]], "sites_fractional": [["B", 0.2402, 0.2996, 0.1732], ["Hf", 0.4884, 0.0778, 0.6666], ["O", 0.5666, 0.7586, 0.4588], ["O", 0.2738, 0.9252, 0.4685], ["O", 0.353, 0.8286, 0.9299], ["O", 0.3905, 0.6611, 0.6267], ["O", 0.1866, 0.0419, 0.2617], ["Hf", 0.8049, 0.3988, 0.2997], ["O", 0.1775, 0.507, 0.4397], ["O", 0.5094, 0.2616, 0.6482], ["B", 0.7535, 0.4336, 0.8247], ["O", 0.4606, 0.2051, 0.402], ["Hf", 0.3724, 0.496, 0.9761], ["O", 0.3116, 0.3803, 0.1114], ["Hf", 0.7828, 0.799, 0.0058], ["Hf", 0.004, 0.9272, 0.8246], ["Hf", 0.3452, 0.031, 0.1533], ["O", 0.9054, 0.5544, 0.3058], ["O", 0.1227, 0.2907, 0.179], ["O", 0.7002, 0.4224, 0.9324], ["Hf", 0.7364, 0.7581, 0.4997], ["O", 0.8595, 0.8124, 0.8448], ["Hf", 0.8532, 0.9541, 0.3069], ["O", 0.4446, 0.437, 0.352], ["O", 0.6325, 0.7292, 0.6826], ["Hf", 0.5871, 0.0691, 0.3771], ["O", 0.2443, 0.8472, 0.164], ["O", 0.6712, 0.1707, 0.5066], ["O", 0.013, 0.4817, 0.5953], ["O", 0.7621, 0.018, 0.9833], ["O", 0.5363, 0.3847, 0.0555], ["B", 0.6421, 0.3457, 0.0069], ["O", 0.8403, 0.7731, 0.3542], ["Hf", 0.9494, 0.7078, 0.2121], ["O", 0.4932, 0.9273, 0.09], ["Hf", 0.8121, 0.0763, 0.5697], ["Hf", 0.4923, 0.7563, 0.014], ["O", 0.3837, 0.1301, 0.8158], ["O", 0.3051, 0.387, 0.5664], ["O", 0.2308, 0.0267, 0.0123], ["O", 0.1273, 0.0581, 0.7776], ["Hf", 0.2149, 0.7309, 0.0016], ["Hf", 0.359, 0.5403, 0.4735], ["O", 0.5187, 0.489, 0.5627], ["O", 0.8421, 0.8624, 0.1502], ["O", 0.153, 0.2068, 0.4336], ["Hf", 0.3016, 0.1005, 0.4199], ["O", 0.0833, 0.7539, 0.4913], ["O", 0.372, 0.6469, 0.085], ["O", 0.7246, 0.9581, 0.435], ["O", 0.8752, 0.2737, 0.1938], ["O", 0.6586, 0.0334, 0.7113], ["Hf", 0.0231, 0.205, 0.3028], ["O", 0.4002, 0.4281, 0.8079], ["Hf", 0.0176, 0.6014, 0.4495], ["Hf", 0.1271, 0.358, 0.5282], ["O", 0.9063, 0.05, 0.7289], ["O", 0.4289, 0.0062, 0.3072], ["O", 0.219, 0.5692, 0.9367], ["Hf", 0.7092, 0.8704, 0.7542], ["O", 0.8378, 0.6119, 0.5408], ["O", 0.9873, 0.0008, 0.9779], ["Hf", 0.3374, 0.288, 0.7134], ["O", 0.8171, 0.8767, 0.6113], ["O", 0.5053, 0.9846, 0.5155], ["O", 0.312, 0.2212, 0.2399], ["O", 0.1034, 0.6599, 0.2821], ["O", 0.3966, 0.9183, 0.7037], ["Hf", 0.2816, 0.9752, 0.8369], ["Hf", 0.4731, 0.3169, 0.218], ["Hf", 0.0892, 0.9526, 0.1232], ["O", 0.696, 0.0446, 0.2259], ["O", 0.6903, 0.2331, 0.0274], ["O", 0.6906, 0.4854, 0.7302], ["O", 0.1476, 0.2943, 0.7034], ["O", 0.736, 0.4003, 0.4724], ["O", 0.1507, 0.8328, 0.8492], ["O", 0.6357, 0.2961, 0.2956], ["O", 0.8411, 0.6336, 0.0728], ["O", 0.9209, 0.0819, 0.422], ["O", 0.8947, 0.2482, 0.6195], ["Hf", 0.1864, 0.8099, 0.3537], ["Hf", 0.5665, 0.3331, 0.4842], ["B", 0.7292, 0.6001, 0.1211], ["Hf", 0.8708, 0.1564, 0.0458], ["O", 0.3306, 0.7082, 0.4069], ["O", 0.9566, 0.0711, 0.1867], ["O", 0.0243, 0.8752, 0.281], ["O", 0.4984, 0.6163, 0.8945], ["O", 0.0473, 0.7751, 0.0625], ["O", 0.6312, 0.8359, 0.9155], ["Hf", 0.4158, 0.8199, 0.5336], ["Hf", 0.5248, 0.5812, 0.7191], ["O", 0.4746, 0.1582, 0.1102], ["O", 0.3239, 0.1393, 0.5919], ["Hf", 0.003, 0.2051, 0.7617], ["O", 0.8645, 0.4015, 0.7924], ["Hf", 0.8412, 0.4398, 0.6135], ["Hf", 0.6146, 0.0564, 0.0712], ["O", 0.7107, 0.5037, 0.1855], ["O", 0.964, 0.2343, 0.9273], ["O", 0.6485, 0.6907, 0.0959], ["O", 0.9697, 0.3464, 0.3985]]}, "structure_after_r2scan": {"lattice_angstrom": [[11.214, 0.009, 0.156], [0.009, 11.053, 0.073], [0.156, 0.073, 11.581]], "sites_fractional": [["B", 0.2402, 0.316, 0.1866], ["Hf", 0.4876, 0.0758, 0.6618], ["O", 0.5633, 0.7562, 0.4633], ["O", 0.2688, 0.9282, 0.4638], ["O", 0.3598, 0.8344, 0.932], ["O", 0.3869, 0.6597, 0.6268], ["O", 0.1957, 0.0525, 0.2537], ["Hf", 0.8021, 0.3986, 0.2947], ["O", 0.1772, 0.5057, 0.4404], ["O", 0.5052, 0.2612, 0.6434], ["B", 0.7515, 0.422, 0.8171], ["O", 0.463, 0.2046, 0.4037], ["Hf", 0.3751, 0.4918, 0.9716], ["O", 0.3145, 0.385, 0.1123], ["Hf", 0.7846, 0.8157, 0.0069], ["Hf", 0.0079, 0.9335, 0.8307], ["Hf", 0.3491, 0.0061, 0.1571], ["O", 0.8988, 0.555, 0.301], ["O", 0.1232, 0.2971, 0.1802], ["O", 0.7006, 0.4201, 0.9247], ["Hf", 0.7339, 0.7592, 0.4989], ["O", 0.8631, 0.8163, 0.8478], ["Hf", 0.8554, 0.9528, 0.3082], ["O", 0.4537, 0.4448, 0.3584], ["O", 0.6349, 0.7246, 0.679], ["Hf", 0.5884, 0.0668, 0.3803], ["O", 0.2514, 0.8429, 0.1686], ["O", 0.6703, 0.1672, 0.5062], ["O", 0.0053, 0.4769, 0.5893], ["O", 0.7565, 0.0134, 0.9981], ["O", 0.5371, 0.3876, 0.0545], ["B", 0.6438, 0.3492, 0.0071], ["O", 0.8487, 0.7717, 0.3594], ["Hf", 0.95, 0.7075, 0.2107], ["O", 0.5069, 0.9226, 0.09], ["Hf", 0.8134, 0.0736, 0.5681], ["Hf", 0.5001, 0.753, 0.0052], ["O", 0.3829, 0.1323, 0.8093], ["O", 0.3017, 0.3863, 0.5663], ["O", 0.2355, 0.0245, 0.017], ["O", 0.1269, 0.0662, 0.79], ["Hf", 0.2205, 0.7298, 0.0007], ["Hf", 0.3589, 0.5407, 0.4769], ["O", 0.5182, 0.4879, 0.5644], ["O", 0.8438, 0.8606, 0.1569], ["O", 0.1432, 0.1999, 0.4376], ["Hf", 0.3012, 0.1069, 0.4192], ["O", 0.0796, 0.7489, 0.4895], ["O", 0.3755, 0.6434, 0.0769], ["O", 0.7237, 0.9517, 0.4355], ["O", 0.8768, 0.2746, 0.193], ["O", 0.6573, 0.0254, 0.7043], ["Hf", 0.025, 0.2072, 0.3029], ["O", 0.3979, 0.4263, 0.8039], ["Hf", 0.0112, 0.5971, 0.4428], ["Hf", 0.1247, 0.3548, 0.5276], ["O", 0.9063, 0.0513, 0.7301], ["O", 0.4324, 0.0063, 0.3077], ["O", 0.222, 0.5687, 0.9356], ["Hf", 0.7159, 0.8622, 0.7501], ["O", 0.833, 0.6078, 0.5343], ["O", 0.9824, 0.9947, 0.9855], ["Hf", 0.3312, 0.2869, 0.7099], ["O", 0.8219, 0.8743, 0.6073], ["O", 0.5012, 0.9833, 0.515], ["O", 0.3056, 0.2628, 0.2738], ["O", 0.1014, 0.6573, 0.2856], ["O", 0.3877, 0.9183, 0.7012], ["Hf", 0.2818, 0.9787, 0.8403], ["Hf", 0.4719, 0.325, 0.2227], ["Hf", 0.0931, 0.9557, 0.1236], ["O", 0.6996, 0.0476, 0.2333], ["O", 0.6928, 0.2364, 0.034], ["O", 0.6915, 0.4786, 0.7268], ["O", 0.1391, 0.2939, 0.6997], ["O", 0.7336, 0.4001, 0.4662], ["O", 0.1531, 0.8342, 0.8552], ["O", 0.6352, 0.2959, 0.2946], ["O", 0.848, 0.6406, 0.0722], ["O", 0.9186, 0.0812, 0.4184], ["O", 0.8927, 0.2438, 0.6084], ["Hf", 0.1831, 0.8065, 0.3578], ["Hf", 0.5647, 0.3333, 0.482], ["B", 0.7354, 0.6022, 0.1145], ["Hf", 0.8733, 0.1562, 0.0518], ["O", 0.3295, 0.7091, 0.4104], ["O", 0.9619, 0.0733, 0.1877], ["O", 0.03, 0.8784, 0.2794], ["O", 0.5003, 0.6139, 0.8878], ["O", 0.0577, 0.7754, 0.0697], ["O", 0.6366, 0.8325, 0.9074], ["Hf", 0.4091, 0.8211, 0.5335], ["Hf", 0.5204, 0.5771, 0.7154], ["O", 0.4639, 0.16, 0.1267], ["O", 0.3217, 0.1404, 0.5883], ["Hf", 0.9875, 0.2159, 0.7615], ["O", 0.8594, 0.3771, 0.7808], ["Hf", 0.8334, 0.4334, 0.6036], ["Hf", 0.6135, 0.0678, 0.0893], ["O", 0.7139, 0.5015, 0.1751], ["O", 0.9609, 0.2315, 0.9294], ["O", 0.6524, 0.6929, 0.0895], ["O", 0.9676, 0.3503, 0.3932]]}, "run_times": ["r²SCAN and HSE06 on the channel in our DFT code, 2 runs (3 to 12 atoms): 8 to 30 s each on 16 vCPUs (AMD EPYC, Intel Xeon).", "melt, quench and vibrations of the glass with PET-MAD, 6 runs (103 atoms): 1,745 to 2,161 s each on 4 vCPUs (AMD EPYC).", "r²SCAN relaxation of the glass in our DFT code, 6 runs (103 atoms): 133 to 695 s each on 16 vCPUs (AMD EPYC, Intel Xeon).", "levels of the glass in our DFT code, once with HSE06 and twice with dielectric-dependent PBE0, 6 runs (103 atoms): 471 to 980 s each on 16 vCPUs (AMD EPYC).", "melt and quench of the film with PET-MAD, 16 runs (124 atoms): 748 to 2,413 s each on 4 vCPUs (AMD EPYC, Intel Xeon).", "relaxation of the sheet on the film with PET-MAD and D3, 16 runs (160 atoms): 231 to 644 s each on 4 vCPUs (AMD EPYC, Intel Xeon).", "r²SCAN+rVV10 relaxation of the stack in our DFT code, 15 runs (160 atoms): 90 to 228 s each on 16 vCPUs (AMD EPYC, Intel Xeon).", "r²SCAN+rVV10 relaxation of the stack in our DFT code, with no result as it stopped with an error, 2 runs: 203 s each on 16 vCPUs (Intel Xeon)."]}